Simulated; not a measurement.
{"formula": "SrZn3", "space_group": "Pnma", "property": "orbital make-up of the electronic states", "method": {"name": "r²SCAN, with Löwdin's projections of the states", "program": "our DFT code", "known_error": "In our tests on 61 crystals, our DFT code and VASP agreed within 0.05 eV on a centre and 1 point on a share nine times in ten, but another choice of orbitals often changes a share by 10 to 60% of itself, and typically moves a centre by 0.1 eV, or by 0.3 for an early metal's d and 0.7 for a metal's p."}, "notes": ["Our DFT code projects the states on free atoms' orbitals, made orthogonal by Löwdin's method, and our own script averages over energy, so counts and shares are approximate.", "A shell's centre is the mean energy of the middle 80% of its filled states, over all its element's atoms, and its marks are the means around their 10% and 90% points. Its count includes its share of the bonds, so a formally empty shell has one too.", "In our tests against measurement (in arXiv:1505.05245 and arXiv:2007.11150), r²SCAN put the d states of Zn and Cd 1.6 to 3.2 eV too high.", "Energies are from the Fermi level, and states are counted down to −17 eV. A shell may have gaps between its marks, so its centre is a mean and needn't be a level. Weight in a distant band can pull a mark far out, and the centre too.", "Densities of states are of both spins, and are converged to about 5%, except beside narrow peaks and in dips. Those at the Fermi level are averaged over about 0.1 eV, so beside a steep edge they take in its tail.", "The empty d shell of Sr is projected on for the shares, and not for the counts.", "The d shell of Sr is wide enough to take in part of the neighbours' states, so its weight at the Fermi level can be too high."], "caution": "Some of these results are doubtful; see the notes after them.", "values": {"filled_shells": {"Zn 3d": {"electrons_per_atom": 10.0, "centre_eV": -7.42, "lower_mark_eV": -7.9, "upper_mark_eV": -7.0}}, "states_at_the_fermi_level_per_eV_per_atom": 0.49, "mean_states_per_eV_per_atom_in_ranges_from_the_fermi_level": {"−1.5 to 0 eV": 0.41, "−0.3 to 0 eV": 0.48, "0 to 0.3 eV": 0.5, "0 to 1.5 eV": 0.45}, "shares_at_the_fermi_level_percent": {"Sr 4d": 43, "Zn 3d": 1, "the rest": 56}, "states_at_the_fermi_level_per_eV_per_atom_of_its_element": {"Sr 4d": 0.85, "Zn 3d": 0.006}}, "structure": {"cell": {"a": 7.239, "b": 4.468, "c": 10.813}, "sites": [["Sr", "4c", 0.169, 0.25, 0.127], ["Zn", "4c", 0.1656, 0.25, 0.8159], ["Zn", "4c", 0.2046, 0.25, 0.4212], ["Zn", "4c", 0.494, 0.25, 0.8929]], "relaxed_in": "r²SCAN", "starting_structure": "a calculated one from the Alexandria database"}, "ground_state": {"method": "r²SCAN", "program": "our DFT code", "energy_above_hull_meV_per_atom": 29, "magnetic_order": "none"}, "notes_on_the_results": {"notes": ["Within 1.5 eV of the Fermi level the density of states, per eV and atom and averaged over about 0.1 eV, is highest (0.55) at −0.60 eV. Within 1.5 eV of the Fermi level it is lowest (0.19) at −1.30 eV.", "The rest of the states lies in shells that aren't named, such as most elements' outer s, or in no orbital, as between the atoms. At the Fermi level it is so large that the named shells are a poor description. Most metals' empty p shells aren't projected on, so their neighbours' counts and shares take in part of that weight.", "The remaining notes are on the crystal's structure and ground state.", "Another structure of this formula, one built by analogy with a form of SrHg₃, in space group Pmmn, lies 15 meV per atom below the crystal."]}, "run_times": {"this_property": ["Our DFT code, r²SCAN single point with density of states, 2 runs (16 atoms, 160 k-points, 810-point k-mesh for the density of states): 54 to 58 s each on 16 vCPUs (Intel Xeon).", "Of these, the runs added for the analysis of the shells (methods run: r²SCAN) used 14 vCPU-minutes.", "Of these, the runs added for the analysis of the Fermi level (methods run: r²SCAN) used 15 vCPU-minutes.", "A calculation may also rest on runs that weren't added for it."]}}